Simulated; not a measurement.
{"formula": "PuVO5", "space_group": "C2/c", "property": "relaxed structure and formation energy", "method": {"name": "r²SCAN", "program": "dft", "known_error": "On compounds of Pa to Cm in our tests, with or without rVV10, it missed over 50 measured formation enthalpies by 0.07 to 0.08 eV per atom and 147 volumes by 2.2% on average."}, "notes": ["A learned potential took the relaxation's first steps, and DFT finished it. No distortion of lower symmetry was looked for, except any that an order of spins or orbitals brings, so the crystal may be unstable against one.", "The values with spin–orbit coupling rest on a further run, with no atom moved and the spins started along c. All the others leave it out. With Pa to Cm we haven't tested the coupling's effect on the formation energy against measurement, and it can differ much between functionals and between programs.", "The hull is built from a list of measured and predicted phases of these elements, in the same method. Most of those were relaxed by a learned potential and then loosely by DFT, which in a few left the potential's cell as it was.", "In our tests the cohesive energies of 22 transition metals missed by 0.4 eV per atom on average, and a compound carries its elements' errors in proportion.", "In our tests the cohesive energies of Th to Cm missed by up to 1 eV per atom.", "The density takes Pu's mass number as 244.", "A label such as O1 counts that element's sites, in the structure's order.", "Our list of phases has no other structure of this formula, so none was compared.", "A partly filled 5f shell has several states in r²SCAN, and a calculation can end in one that is up to 0.1 eV per atom above the lowest, with another gap and another ranking of the magnetic orders.", "The moments on plutonium are the spins alone, without the orbital moment, which opposes the spin and is usually as large or larger. The real moments on plutonium, and their order, may be quite different, or they may vanish.", "Plutonium has no stable isotope, so this crystal is radioactive.", "With spin–orbit coupling a gap in r²SCAN is usually too narrow, so it needn't be nearer the real one than the gap without.", "r²SCAN can choose the wrong magnetic order, or give one to a crystal that really has none."], "structure": {"cell": {"a": 8.195, "b": 7.936, "c": 7.875, "beta": 119.49}, "sites": [["Pu", "4a", 0, 0, 0], ["V", "4e", 0, 0.388, 0.25], ["O", "4e", 0, 0.9271, 0.25], ["O", "8f", -0.014, 0.2621, 0.0667], ["O", "8f", 0.1966, 0.5097, 0.3403]], "relaxed_in": "r²SCAN", "before_relaxation": {"source": "a calculated one from the Alexandria database", "space_group": "C2/c", "cell": {"a": 8.088, "b": 8.58, "c": 7.952, "beta": 117.66}, "sites": [["Pu", "4a", 0, 0, 0], ["V", "4e", 0, 0.3629, 0.25], ["O", "4e", 0, 0.9387, 0.25], ["O", "8f", 0.0159, 0.2437, 0.0803], ["O", "8f", 0.1992, 0.4785, 0.3604]]}}, "values": {"formation_energy_eV_per_atom": -2.731, "energy_above_hull_meV_per_atom": 44, "cohesive_energy_eV_per_atom": 5.89, "band_gap_eV": 1.02, "gap_is_direct": false, "least_direct_gap_eV": 1.08, "density_g_per_cm3": 5.59, "volume_Å3_per_atom": 15.92, "magnetic_order": "ferromagnetic", "kind_of_order_is_decided_in_this_method": true, "net_moment_μB_per_formula_unit": 3.0, "formation_energy_with_spin_orbit_eV_per_atom": -2.782, "band_gap_with_spin_orbit_eV": 0.88, "dimensions_of_bonding": 3, "is_polar": false, "nearest_neighbours_Å": {"V–O": 1.7, "Pu–O": 2.05}, "neighbours": {"Pu": "6 O (2 at 2.05, 2 at 2.16 and 2 at 2.17 Å) [PuO₆ octahedron]", "V": "4 O (2 at 1.70 and 2 at 1.71 Å) [VO₄ tetrahedron]", "O1": "2 Pu at 2.05 Å (147° apart)", "O2": "1 V at 1.71 Å and 1 Pu at 2.16 Å", "O3": "1 V at 1.70 Å and 1 Pu at 2.17 Å"}, "shortest_distances_of_other_pairs_Å": {"Pu–V": 3.65, "Pu–Pu": 3.94}, "lowest_mixture_of_other_formulas": [{"formula": "V2O5", "space_group": "P4/n", "share_of_atoms": 0.5, "formation_energy_eV_per_atom": -2.478, "structure_is_from": "our own calculations"}, {"formula": "PuO2", "space_group": "Fm-3m", "share_of_atoms": 0.429, "formation_energy_eV_per_atom": -3.581, "structure_is_from": "the Materials Project"}, {"formula": "O2", "space_group": "C2/m", "share_of_atoms": 0.071, "formation_energy_eV_per_atom": -0.028, "structure_is_from": "the Materials Project"}], "energy_above_that_mixture_meV_per_atom": 44}, "notes_on_the_results": {"notes": ["Through its 6 O, Pu shares corners with 2 Pu (Pu–O–Pu 147°) and 4 V. Through its 4 O, V shares corners with 4 Pu.", "The formation energy is relative to distorted δ-Pu (not its usual form, antiferromagnetic in r²SCAN, unlike the real metal), bcc V and O₂ molecules.", "The V₂O₅ in the mixture lies 12 meV per atom below a measured form, which is in space group Pmmn (COD 2020756).", "The band gap is indirect, from the zone-boundary point k = (0, 1, 0) to Γ. Both edges of the gap belong to the majority spin. The least direct gap within one spin lies at the zone-boundary point k = (0, 1, 0). r²SCAN puts the filled 5f levels of plutonium too high and the empty ones too low, so the real gap may be much wider than r²SCAN's, as it was by 1.5 to 2 eV in our tests of three dioxides. Here k is in the reciprocal axes of the conventional cell."]}, "run_times": {"relaxation_and_ground_state": ["The learned potential PET-OMat, first guess at the structure, which DFT may not use (14 atoms): 7 s on 4 vCPUs (Intel Xeon).", "r²SCAN single point, 7 runs (14 atoms): from 15 s (45 k-points, light settings) to 91 s (45 k-points, spin-polarised, light settings) on 4 vCPUs, summing to 5.4 min.", "r²SCAN single point, 30 runs (spin-polarised): from 17 s (28 atoms, 24 k-points, light settings) to 15 min (56 atoms, 48 k-points) on 16 vCPUs, summing to 60 min.", "r²SCAN relaxation, 4 runs (spin-polarised): from 22 s (14 atoms, 75 k-points, 2 steps) to 3.0 min (28 atoms, 3×3×3 k-mesh, 13 steps) on 16 vCPUs (AMD EPYC), summing to 6.9 min.", "r²SCAN single point with band energies, 3 runs (14 atoms, 192 k-points, spin-polarised): from 29 s (bands at 17 k-points) to 65 s (bands at 21 k-points) on 16 vCPUs (AMD EPYC), summing to 2.4 min.", "r²SCAN single point with band energies (14 atoms, 32 k-points, bands at 16 k-points, spin-polarised): 50 s on 4 vCPUs (AMD EPYC).", "r²SCAN+SOC single point with band energies, 2 runs (14 atoms, 32 k-points): 94 s (bands at 16 k-points) and 6.5 min (with a search for the band edges over many further k-points) on 16 vCPUs.", "Together these used 21 vCPU-hours."]}}